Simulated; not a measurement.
{"formula": "Ba5As3", "space_group": "P6_3/mcm", "property": "phonon spectrum", "method": {"name": "harmonic phonons by finite displacements in r²SCAN+rVV10", "program": "Our DFT code for the forces and phonopy 4.13 for the interpolation, with our own scripts for the force constants and sums", "known_error": "In our tests of r²SCAN, 11 of 136 crystals with a measured structure had an imaginary mode, and in 7 crystals whose lowest mode was at 20i to 73i cm⁻¹, VASP's lay within 9 cm⁻¹ of it."}, "notes": ["Those differ slightly, which adds to the error of any difference between the runs, and can by itself fail a check.", "The force constants are from frozen waves at 4 distinct wavevectors, on a superlattice that is at least 15 Å across. The softest waves were calculated again with more k-points.", "The band gap in r²SCAN+rVV10 is too small for Born charges, so the LO–TO splitting is left out near Γ, and the top of each band of modes may be too low. So may the highest frequency, and any gap between the bands may be too wide or not be real.", "The zone's boundary is listed only where a wave doubles the cell.", "The dispersion's lines are in the reciprocal axes of the conventional cell, and run from Γ up to the wave that doubles the primitive cell. A point with * is interpolated, which is least sure for the lowest branches, and can make a real mode imaginary. Without the LO–TO splitting, its longitudinal modes may be too low at ζ = 0, and any interpolated point is less sure.", "A negative frequency is an imaginary one.", "The remaining notes are on the crystal's structure and ground state.", "r²SCAN+rVV10 can choose the wrong magnetic order, or give one to a crystal that really has none."], "caution": "Some of these results are doubtful; see the notes after them.", "structure": {"cell": {"a": 9.472, "c": 7.598}, "sites": [["Ba", "4d", "1/3", "2/3", 0], ["Ba", "6g", 0.2574, 0, 0.25], ["As", "6g", 0.6079, 0, 0.25]], "relaxed_in": "r²SCAN+rVV10", "starting_structure": "a calculated one from the Materials Project"}, "values": {"has_imaginary_modes": true, "most_imaginary_frequency_cm-1": -24, "most_imaginary_at": "Γ", "highest_frequency_cm-1": 163, "optical_frequencies_at_gamma_cm-1": [-24, -24, 8, 38, 38, 50, 50, 60, 63, 63, 64, 64, 64, 64, 64, 65, 70, 77, 77, 80, 80, 82, 94, 94, 95, 95, 98, 98, 98, 110, 110, 111, 113, 125, 125, 127, 127, 131, 136, 137, 138, 138, 144, 144, 145], "frequencies_at_zone_boundary_cm-1": {"M": [-23, 22, 23, 31, 35, 37, 38, 39, 42, 47, 54, 58, 60, 62, 65, 66, 68, 70, 70, 73, 75, 78, 79, 79, 80, 84, 88, 88, 90, 95, 101, 102, 105, 107, 108, 115, 123, 126, 130, 131, 134, 136, 136, 137, 143, 148, 161, 163], "L": [27, 27, 28, 28, 28, 28, 50, 50, 54, 54, 58, 58, 64, 64, 71, 71, 73, 73, 75, 75, 78, 78, 79, 79, 82, 82, 86, 86, 92, 92, 92, 92, 105, 105, 113, 113, 126, 126, 131, 131, 133, 133, 141, 141, 147, 147, 147, 147], "A": [33, 33, 33, 33, 37, 37, 37, 37, 42, 42, 57, 57, 57, 57, 73, 73, 74, 74, 76, 76, 76, 76, 83, 83, 83, 83, 84, 84, 97, 97, 107, 107, 107, 107, 125, 125, 126, 126, 126, 126, 134, 134, 135, 135, 141, 141, 141, 141]}, "dispersion_cm-1": {"(ζ, 0, 0)": {"ζ = 0": [-24, -24, 0, 0, 0, 8, 38, 38, 51, 51, 60, 63, 63, 64, 64, 64, 64, 64, 65, 70, 77, 77, 80, 80, 82, 94, 94, 95, 95, 98, 98, 98, 110, 110, 111, 113, 125, 125, 127, 127, 131, 136, 137, 138, 138, 144, 144, 145], "ζ = 1/24*": [-24, -23, 4, 4, 6, 9, 38, 38, 50, 51, 60, 63, 63, 64, 64, 64, 64, 64, 65, 70, 77, 77, 80, 80, 82, 93, 94, 95, 95, 97, 98, 99, 109, 109, 111, 113, 125, 125, 127, 127, 131, 136, 137, 138, 139, 143, 145, 146], "ζ = 1/4*": [-23, -13, 14, 21, 22, 35, 37, 38, 48, 52, 54, 54, 62, 62, 63, 65, 65, 67, 68, 73, 76, 78, 80, 81, 81, 89, 90, 93, 95, 96, 98, 103, 104, 105, 111, 114, 124, 126, 128, 131, 131, 134, 138, 138, 144, 145, 147, 158], "ζ = 1/2": [-23, 22, 23, 31, 35, 37, 38, 39, 42, 47, 54, 58, 60, 62, 65, 66, 68, 70, 70, 73, 75, 78, 79, 79, 80, 84, 88, 88, 90, 95, 101, 102, 105, 107, 108, 115, 123, 126, 130, 131, 134, 136, 136, 137, 143, 148, 161, 163]}, "(ζ, ζ, 0)": {"ζ = 0": [-24, -24, 0, 0, 0, 8, 38, 38, 51, 51, 60, 63, 63, 64, 64, 64, 64, 64, 65, 70, 77, 77, 80, 80, 82, 94, 94, 95, 95, 98, 98, 98, 110, 110, 111, 113, 125, 125, 127, 127, 131, 136, 137, 138, 138, 144, 144, 145], "ζ = 1/24*": [-24, -23, 6, 6, 9, 11, 38, 38, 50, 51, 60, 62, 63, 64, 64, 64, 64, 65, 65, 70, 77, 78, 80, 80, 82, 92, 93, 95, 96, 96, 98, 99, 109, 109, 112, 113, 125, 126, 127, 127, 131, 136, 138, 138, 139, 142, 145, 148], "ζ = 1/3*": [-23, 26, 26, 34, 34, 36, 42, 42, 43, 43, 46, 59, 59, 59, 65, 66, 69, 69, 70, 76, 76, 79, 79, 85, 85, 85, 85, 88, 88, 89, 95, 101, 105, 105, 115, 115, 125, 125, 127, 129, 135, 135, 137, 137, 140, 161, 161, 161], "ζ = 1/2": [-23, 22, 23, 31, 35, 37, 38, 39, 42, 47, 54, 58, 60, 62, 65, 66, 68, 70, 70, 73, 75, 78, 79, 79, 80, 84, 88, 88, 90, 95, 101, 102, 105, 107, 108, 115, 123, 126, 130, 131, 134, 136, 136, 137, 143, 148, 161, 163]}, "(0, 0, ζ)": {"ζ = 0": [-24, -24, 0, 0, 0, 8, 38, 38, 51, 51, 60, 63, 63, 64, 64, 64, 64, 64, 65, 70, 77, 77, 80, 80, 82, 94, 94, 95, 95, 98, 98, 98, 110, 110, 111, 113, 125, 125, 127, 127, 131, 136, 137, 138, 138, 144, 144, 145], "ζ = 1/4*": [-9, -9, 21, 21, 24, 39, 39, 46, 49, 49, 56, 58, 58, 61, 61, 67, 69, 69, 70, 74, 77, 77, 79, 79, 86, 92, 92, 94, 95, 99, 101, 101, 103, 110, 110, 126, 126, 126, 127, 127, 130, 136, 136, 139, 139, 142, 143, 143], "ζ = 1/2": [33, 33, 33, 33, 37, 37, 37, 37, 42, 42, 57, 57, 57, 57, 73, 73, 74, 74, 76, 76, 76, 76, 83, 83, 83, 83, 84, 84, 97, 97, 107, 107, 107, 107, 125, 125, 126, 126, 126, 126, 134, 134, 135, 135, 141, 141, 141, 141]}}, "density_of_states": {"bin_width_cm-1": 10, "percent_of_modes": [0, 1, 5, 5, 5, 8, 10, 12, 10, 8, 6, 3, 7, 10, 6, 3, 0], "percent_imaginary": 1.3}, "mean_frequency_cm-1": null, "zero_point_energy_meV_per_atom": null, "vibrational_entropy_J_per_K_mol_atoms": null, "isochoric_heat_capacity_J_per_K_mol_atoms": null}, "ground_state": {"method": "r²SCAN+rVV10", "program": "our DFT code", "energy_above_hull_meV_per_atom": 0, "magnetic_order": "ferromagnetic", "kind_of_order_is_decided_in_this_method": false}, "notes_on_the_results": {"notes": ["With so small a gap the electrons are smeared by 0.15 eV, as a metal's are, which can put some of them across it.", "There are imaginary modes at 2 of the 4 wavevectors that were calculated. The lowest calculated mode is 24i cm⁻¹ at Γ. It has 95% of its kinetic energy on Ba. Ba moves furthest. So the crystal would probably distort at 0 K, unless zero-point motion prevents it. Heat can make such a structure stable, which harmonic phonons can't show.", "The sums over the modes don't count as values, since they need every mode to be real. With every imaginary mode, which is 1.3% of all, taken as a real one of the same size, the sums over the zone give a mean frequency of 86 cm⁻¹, a zero-point energy of 16.0 meV per atom, and at 298 K an entropy of 50.2 and a heat capacity of 24.5 J/(K·mol of atoms).", "The forces are those of its calculated ferromagnetic order at 0 K.", "The remaining notes are on the crystal's structure and ground state.", "The magnetic order is undecided, since a rougher run with opposed spins, which are slight within the atomic spheres, ended near or below parallel spins and wasn't followed up.", "In r²SCAN+rVV10, a gap as narrow as this crystal's is often half the real one, or less."]}, "run_times": {"this_property": ["Our DFT code, r²SCAN+rVV10 single point, 32 runs (spin-polarised): from 25 s (16 atoms, 96 k-points) to 6.0 min (32 atoms, 48 k-points) on 16 vCPUs (AMD EPYC), summing to 99 min.", "Our DFT code, r²SCAN+rVV10 single point, 8 runs (32 atoms, 144 k-points, spin-polarised): 54 to 70 min each on 16 vCPUs (AMD EPYC), summing to 8.2 h.", "phonopy, phonon spectrum and thermal properties from given force constants (16 atoms): 2 s on 4 vCPUs (Intel Xeon).", "phonopy, phonon density of states from given force constants (16 atoms): 1 s on 4 vCPUs (Intel Xeon).", "phonopy, phonon dispersion from given force constants (16 atoms): 2 s on 4 vCPUs (Intel Xeon).", "Together these used 157 vCPU-hours."]}}